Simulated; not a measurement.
{"formula": "Ba2ZnAs2", "space_group": "Ibam", "property": "spin–orbit splittings at the band edges", "method": {"name": "r²SCAN with spin–orbit coupling", "program": "dft", "known_error": "In our tests on 11 semiconductors with no atom heavier than tellurium, r²SCAN's split-off energies were typically 5% under the measured ones (in Carrier and Wei, arXiv:cond-mat/0403409), while its gaps are usually too narrow, and its spin splittings have had only one test against measurement (Sakano et al., arXiv:1205.3005)."}, "notes": ["The bands, and so the gap, were made self-consistent with spin–orbit coupling, with no atom moved.", "The crystal has an inversion, which with time reversal keeps every level twofold, so no band's spins are split.", "Coordinates of k are in the reciprocal axes of the conventional cell."], "caution": "The crystal's structure or ground state is in some doubt; see the notes after the results.", "values": {"r²SCAN_gap_without_the_coupling_eV": 0.92, "r²SCAN_gap_with_the_coupling_eV": 0.86, "valence_top_at": "near k = (0.11, 0, 0)", "conduction_bottom_at": "zone-boundary point k = (0, 1, 0)", "valence_spin_splitting_meV": 0, "valence_spin_splitting_coefficient_α_eV_Å": 0, "conduction_spin_splitting_meV": 0, "conduction_spin_splitting_coefficient_α_eV_Å": 0}, "structure": {"cell": {"a": 6.871, "b": 13.432, "c": 6.546}, "sites": [["Ba", "8j", 0.1961, 0.361, 0], ["Zn", "4a", 0, 0, 0.25], ["As", "8j", 0.2012, 0.1074, 0]], "relaxed_in": "r²SCAN+rVV10", "starting_structure": "a measured one from the Crystallography Open Database"}, "ground_state": {"method": "r²SCAN+rVV10", "program": "dft", "energy_above_hull_meV_per_atom": 0, "magnetic_order": "none"}, "notes_on_the_results": {"notes": ["Without the coupling, neither edge is a threefold level that lies clear of the other bands, so no split-off energy is given.", "The remaining notes are on the crystal's structure and ground state.", "Learned potentials relaxed some other structures of this formula and put them higher, and DFT didn't calculate them, so one may still be lower.", "At its size, the gap in r²SCAN+rVV10 is typically 20 to 40% too narrow, by our tests, and can be under half the real one."]}, "run_times": {"this_property": ["r²SCAN single point, 2 runs (10 atoms): 6 s (32 k-points) and 12 s (128 k-points) on 4 vCPUs (AMD EPYC).", "r²SCAN single point with band energies (10 atoms, 75 k-points, bands at 97 k-points): 9 s on 16 vCPUs (AMD EPYC).", "r²SCAN single point with band energies (10 atoms, 75 k-points, bands at 30 k-points): 15 s on 4 vCPUs (AMD EPYC).", "r²SCAN+SOC single point with band energies (10 atoms, 48 k-points, with a search for the band edges): 4.5 min on 16 vCPUs (Intel Xeon).", "Together these used 77 vCPU-minutes."]}}